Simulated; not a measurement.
{"film": "Al3Ta", "face": "Al₃Ta(110)", "precursor": "Ta(CH3)3Cl2", "co_reactants": ["Al(CH3)2Cl", "H2"], "about": "A calculated cycle of thermal atomic layer deposition (ALD), in growth on one face of the film itself, so it says nothing of nucleation on another material. Its values are calculated, and use a measurement only where they say so. The precursor and the process may never have been tried, and volatility wasn't calculated. * marks an adsorbed species, (g) a gas and (s) a solid. Formulas show which atoms are joined, and no multiple bonds.", "caveat": "In rev-vdW-DF2's tests of this slab with Cl, CO and an adatom, a finer k-mesh than the energies' moved an energy of adsorption by up to 0.01 eV (0.7%), a wider cell (where the site was the same) by 0.01 eV (0.6%), and more held layers by 0.04 eV (2.3%), where the percentages are of those energies' mean size.", "series": ["Thermal ALD on Al₃Ta(110) with Al(CH3)2Cl and then H2, in which the metal's precursor changes", "Thermal ALD on Al₃Ta(110) from Ta(CH3)3Cl2, in which the co-reactant changes", "Thermal ALD from Ta(CH3)3Cl2 and Al(CH3)2Cl and then H2, in which the film or its face changes"], "conditions": "Single Al(CH3)2Cl units are in equilibrium with larger molecules, which are taken to land as such units with no barrier.", "method": {"slab": "The slab was cut from the crystal at rev-vdW-DF2's lattice (a = 3.846, c = 8.550 Å), and is 8.1 Å thick, with its lowest 57% of atoms held and Al outermost. In rev-vdW-DF2 it had the lowest surface energy of 23 endings of 9 low-index faces that aren't polar, each in its smallest cell, at chemical potentials midway between those of the film's equilibria with its two neighbouring solids.", "dft": "Plane-wave PAW DFT in our DFT code. Each adsorbed fragment and each step was calculated alone on a slab about 11 to 14 Å wide. Learned potentials proposed poses and paths, and rev-vdW-DF2 gave the structures and the adsorbates' harmonic vibrations. r²SCAN+rVV10, optB88-vdW and RPBE are single points on those. optB88-vdW is close kin to rev-vdW-DF2, so their agreement shows little. RPBE has no dispersion, and can leave a molecule unbound on those structures, which acts as a false barrier to its landing, so its kinetics means little for bulky precursors.", "network": "The steps were listed by rule: the loss of each ligand, the scissions of small fragments, chosen transfers of H and of ligands, and the ways to volatile products. A step outside that list may be faster. A metal complex or silane that any of our cycles doses is taken only in the pose in which it lands, even where a step makes it on the face. Some have a form that is lower by 0.2 to about 2 eV, so such a step can be far too slow. No step here joins C* to C2*, which can matter. The co-reactant by itself runs on all this cycle's steps, which depend on the precursor's ligands, so its own deposit, and whether growth counts as self-limited, can differ greatly between cycles on one face.", "rates": "Harmonic transition-state theory, on the adsorbates' own modes less a saddle's lowest, with those under 50 cm⁻¹ raised to that, and ideal gases with their full entropy. There's no tunnelling, and equivalent paths count once. Diffusion and a molecule's landing in its adsorbed state are assumed to have no barrier. An atom joins or leaves a solid, with no barrier, as a bare adatom. On a flat face a lone one usually lies well above the solid, so the last ligand may leave more easily at a real step or island. A metal atom can also do so with one of the face's O, as at a kink, and in a further run with one halogen. Either can give etching, which may or may not be real. Where DFT's layers of a compound film's own elements, or of Al or Zn, gather into islands, atoms also pass straight between those and the solids, which can speed etching as well as growth, though a step's values are a lone adatom's. Other atoms first have to leave theirs.", "simulation": "Our own mean-field rate equations, with 15 sites a nm² and nothing fitted to measurements, ran from the clean face for up to 100 cycles. Residues can go on building up for thousands, so even a growth that isn't marked as still changing may later fall, or stop. By-products never return, one with a metal, Si or B but no C or H leaves no faster than its vapour pressure in that functional allows (where it isn't also a reactant, and the calculated solids and 100 Pa of O2 can make it up; RPBE's is often many powers of ten above the others', and can give false etching), and the face keeps its structure. In a cycle, residues stay on top and block the face, and a solid that their chemical potentials favour is only noted. The precursor was also run by itself, on the steps that all its cycles on this face share, and once more with its metal's carbides, nitrides, oxides and phosphides free to grow and one atomic layer of the film within reach. Any carbon of its own can also become graphite, with no barrier, in a third such run, and in no other. In those three its own O, and its N except on a nitride, are crowded as its other fragments are. No other solid has a surface of its own, so the model can miss the growth of an oxide that ends a real window. The cycles ended sooner only where they repeated exactly, or were very slow to integrate. Any others are marked as still changing if their deposit varied by over 5% plus 0.005 atoms a nm² in the last 30, unless they swing. A swing's mean can depend on the time steps. The metal and each calculated compound of the film's two elements can grow, with no barrier to nucleation or to mixing, though a bare metal atom reaches a compound only through its pure solid, and one atomic layer of the earlier film can react in each cycle, or in the whole of a reactant's run by itself. Many windows rest on that depth. Bare foreign adatoms that are under 1e-20 a site name no solid, unless the face also holds islands of them, or bare carbon chains.", "crowding": "A fragment's binding weakens as in DFT's layers of it, or of one with the same two or more atoms other than H, and steeply beyond the densest, which a small cell can make too sharp for a large ligand. Any other, and NH3, is raised by the layer's spreading pressure times its van der Waals footprint, and if it's volatile by at most its binding. Any attraction in DFT's layers is left out, unless single atoms gather into islands. A gas with a calculated vapour pressure counts as volatile above 1e-4 Pa, a sharp switch that can itself start or stop the growth. Only this cycle's own layers lend their curves, so another cycle on this face may crowd the same fragment differently. A molecule that may lie on top of the layer takes almost no room, so one that evaporates slowly can pile up past a layer. A metal complex's saddle is raised as its reactants are, and any other by the mean of its two sides. There are no hydrogen bonds between unlike species, so NH3 and H2O are hindered too much. In 5678 of our rev-vdW-DF2 calculations of a fragment or a saddle in a layer of another, made after this rule was chosen, the mean rise was 0.52 eV, and 0.80 eV by this rule, whose mean error was 0.50 eV (77% of the rises' mean size). 40% of those layers were of O, CO, Cl or F, and 75% on pure metals. A full layer can jam, since a step's products need their whole size in it, which can give a false lack of growth. Growth can be very sensitive to those sizes: making one residue 7% smaller cut one cycle's a hundredfold, and giving fragments that differ only in H their own sizes, in place of one, moved some onsets by over 200 K, in several functionals alike. The model also assumes that H crowds only H, that bare metal atoms crowd only each other, that a co-reactant's own O, N, halogen, Si, B, Al or Zn species crowd only each other (but for O beside a halide or oxide precursor), and that all the rest crowd each other. In DFT's layers those groups do crowd each other. The assumption stands in for a real layer's defects and for reactions on top of it, so the groups' amounts can add up to more than a real face holds. One further run has a single group."}, "checks_against_measurements": ["This model missed our pass mark against published processes (70% of each outcome right, and temperatures within 50 K, better than guessing their median and 75% in order). So did an earlier version, whose cases guided its changes. It ran at its own doses, on flat faces, and is fitted to no case, but wasn't built blind to any. Growth counted, self-limited or not, at any temperature that the paper tried, unless one foreign solid stayed favoured. The figures are rev-vdW-DF2's. Its new cases are too few for a pass. Of 6 processes that grew the metal, it grew it in 3, but all of those are just old cases with one more dose. In 6 that grew an oxide or a nitride, it grew no metal, but nothing else either. For 7 precursors, its temperatures of decomposition were a mean 219 K from the published ones (42% of the absolute temperature; +162 K with its sign), or 120 K (23%; +40 K) if their carbon can become graphite, against 85 K for guessing their median. Many of the published ones are only upper bounds, and one is disputed. On the old cases, which are no test of the changes, it grew the metal in 19 of the 24 that did (RPBE in 4, and rev-vdW-DF2 in 2 if every adsorbate crowds every other), and wrongly in 3 of the 11 that didn't. It was off by 78 K (16%; +58 K) in 18 lowest reported temperatures of growth, against 47 K for guessing, and by 267 K (50%; +255 K) in 8 of decomposition, or 126 K (24%; +37 K) with graphite, against 86 K. Temperatures outside 50 to 650 °C count as those ends, and without graphite 9 of the 15 precursors didn't decompose below 650 °C. Most of the processes that grew the metal burn the ligands of Ru, Rh or Ir, and none confirms the model's growth from a chloride, or of a silicide or an aluminide.", "Against the tabulated enthalpies of 26 whole reactions of 12 precursors (halides, carbonyls and RuO₄), for each molecule of precursor, the mean absolute error was 1.57 eV (47% of the mean size) in rev-vdW-DF2, 1.59 (47%) in r²SCAN+rVV10, 1.94 (57%) in optB88-vdW and 1.76 (52%) in RPBE. Every one was too far uphill in every method, so the methods' spread doesn't show this error. VASP repeated three of them in all but RPBE, and was a further 0.05 to 0.36 eV uphill (2% to 13% of the error). In rev-vdW-DF2, 93 differences between them of over 0.3 eV (5.1 on average) were 15% off, and 95% had the right sign. So rev-vdW-DF2 missed our pass mark (0.5 eV and 15%). For 3 that burn two precursors' ligands, the mean absolute error was 5.53 eV (8.9% of the mean size) in rev-vdW-DF2, 4.46 (7.1%) in r²SCAN+rVV10, 5.67 (9.1%) in optB88-vdW and 4.88 (7.8%) in RPBE. So rev-vdW-DF2 missed our pass mark (the same).", "Against 15 barriers of small molecules on Ru, Rh, Ir and NiAl, derived from measurements (three are those of functionals that match molecular beams, one of them RPBE), the mean absolute error was 0.41 eV (46% of the mean size) in rev-vdW-DF2, 0.50 (55%) in r²SCAN+rVV10, 0.35 (39%) in optB88-vdW and 0.16 (18%) in RPBE. On average rev-vdW-DF2 put the 7 from the gas 0.56 eV (77%) too low, the 5 splittings on the surface 0.29 eV (31%) too low and the 3 recombinations 0.28 eV (22%) too high. In rev-vdW-DF2, 29 differences between them of over 0.2 eV (0.87 on average) were 58% off, and 86% had the right sign. So rev-vdW-DF2 missed our pass mark (0.2 eV and 25%, with differences under 50% off and 85% right in sign). RPBE met it. Trends between faces are barely tested. No measured case had a halogen, a precursor or a large ligand, or was on Mo or a silicide.", "Against 9 binding energies of H, O and small molecules on Ru, Rh and Ir, derived from measurements, the mean absolute error was 0.33 eV (29% of the mean size) in rev-vdW-DF2, 0.49 (43%) in r²SCAN+rVV10, 0.33 (29%) in optB88-vdW and 0.29 (25%) in RPBE. In rev-vdW-DF2, all of them were too strong. RPBE's error is mostly that of NH₃ and two alkanes, which it binds too weakly or not at all. So rev-vdW-DF2 missed our pass mark (0.2 eV and 25%, with differences under 50% off and 85% right in sign). Trends between faces are barely tested. No measured case had a halogen, a precursor or a large ligand, or was on Mo or a compound."], "this_network": {"fragments": 60, "steps": {"with a saddle": 91, "with no saddle on their lowest proposed path": 2, "with an estimated top": 6, "dropped, since a fragment of theirs falls apart by itself": 1}, "layers": 11}, "how_steps_are_given": "All are for the bare face, and count from reactants that lie apart, so crowding changes them. A rate is the constant times each reactant's coverage, and a landing's is for one site at its dose's pressure. The lists of fastest steps rank only scissions, chosen transfers and desorption, and not additions or most other reverse steps, which may be faster.", "cycle": {"simulation": "rev-vdW-DF2's at 350 °C", "outcome": "self-limited growth, off the film's composition; a dose converts or removes nearly all of the main solid within reach, so the amounts may depend on that assumed depth", "its last cycle's balance for each Ta atom, to two figures, without traces but with side reactions, which an endless supply of gas can make huge": "Ta(CH3)3Cl2(g) + 120 [Al(CH3)2Cl]2(g) + 80000 Al(CH3)2Cl(g) → 0.47 Ta2Al(s) + 0.049 Ta(s) + 40000 Al(CH3)3(g) + 63 AlH(CH3)2(g) + 40000 Al(CH3)Cl2(g) + 5.8 AlCl3(g) + 0.1 AlHCl2(g) + 27 C2H4(g) + 3.7 C2H2(g) + 1.4 H2(g) + 6.5 CH3(g) + 2 CH4(g) + 0.38 HCl(g)", "route": "One closed route along that cycle's net flows, for one unit of Ta2Al. Others run beside it, so its net reaction needn't be the balance. By rev-vdW-DF2's free energies, about 1e-2 Pa of each by-product would stop it, and the model lets none build up. On balance this route takes up no H2.", "net": {"reaction": "2 Ta(CH3)3Cl2(g) + 3 [Al(CH3)2Cl]2(g) → Ta2Al(s) + 5 Al(CH3)Cl2(g) + 13 CH3(g)", "electronic energy, and free energy at 200, 300 and 400 °C with each gas at 1 bar, in eV": {"rev-vdW-DF2": [24.82, 14.33, 12.43, 10.55], "r²SCAN+rVV10": [23.27, 12.77, 10.87, 9.0], "optB88-vdW": [24.95, 14.45, 12.56, 10.68], "RPBE": [22.15, 11.65, 9.76, 7.88]}, "by_other_methods": {"about": "Enthalpy at 298 K, partly from measurement. The gases and the solid's free atoms are in each method, in Gaussians, with rev-vdW-DF2's vibrations. It has no spin–orbit coupling, whose lowering of a heavy atom would put deposition further downhill. No rate or simulation uses it. Against the tabulated enthalpies of 12 reductions of gaseous halides and oxides by H₂, the mean absolute error was 0.46 eV (20% of the mean size) in ωB97M-V, 0.55 (23%) in ωB97M(2) and 0.35 (15%) in CCSD(T). So ωB97M-V missed our pass mark (0.5 eV and 15%). On the 26 reactions by which the slabs' methods were checked, the mean absolute error was 0.72 eV (21% of the mean size) in ωB97M-V, 0.85 (25%) in ωB97M(2) and 0.32 (9.4%) in CCSD(T). On the 3 that burn ligands, the mean absolute error was 1.68 eV (2.7% of the mean size) in ωB97M-V, 1.68 (2.7%) in ωB97M(2) and 0.32 (2.1%) in CCSD(T) (on the 1 that gave a value). No scored case had Rh or Ir.", "enthalpy_at_25_°C_eV": {"CCSD(T)": 22.74, "ωB97M-V": 23.31, "ωB97M(2)": 24.01}}}, "doses": [{"dose": "Ta(CH3)3Cl2", "sum": "3 Ta2Al(s) + 2 Ta(CH3)3Cl2(g) → 8 Ta(s) + 3 Al(CH3)2Cl(g) + Cl*", "steps": [{"step": "Ta(CH3)3Cl2(g) → Ta(CH3)3Cl2*", "times": "2", "rev-vdW-DF2": [0.0, 3.7, 3.6, 3.6], "r²SCAN+rVV10": [-0.56, 0.0, 3.7, 3.6, 3.6], "optB88-vdW": [-0.66, 0.0, 3.7, 3.6, 3.6], "RPBE": [-2.6, -2.1, -1.6]}, {"step": "Ta(CH3)3Cl2* → Ta(CH3)3Cl* + Cl*", "times": "2", "rev-vdW-DF2": [-1.81, 0.26, 9.2, 9.7, 10.0], "r²SCAN+rVV10": [-1.84, 0.36, 8.2, 8.8, 9.3], "optB88-vdW": [-1.64, 0.23, 9.5, 9.9, 10.2], "RPBE": [-1.04, 0.6, 5.6, 6.7, 7.4], "bonds_at_the_saddle": "Ta–Cl 3.30 Å", "log10_prefactor": 12.0}, {"step": "Ta(CH3)3Cl* → Ta(CH3)2Cl* + CH3*", "times": "2", "rev-vdW-DF2": [0.2, 0.64, 7.2, 8.3, 9.2], "r²SCAN+rVV10": [0.29, 0.72, 6.3, 7.7, 8.6], "optB88-vdW": [0.14, 7.9, 8.9, 9.7], "RPBE": [-0.01, 0.52, 8.4, 9.4, 10.1], "bonds_at_the_saddle": "Ta–C 3.41 Å", "log10_prefactor": 14.0}, {"step": "Ta(CH3)2Cl* + Cl* → Ta(CH3)2Cl2*", "times": "2", "rev-vdW-DF2": [-0.26, 0.27, 9.2, 9.7, 10.1], "r²SCAN+rVV10": [-0.31, 0.26, 9.3, 9.8, 10.1], "optB88-vdW": [-0.25, 0.26, 9.3, 9.8, 10.2], "RPBE": [-0.13, 0.33, 8.6, 9.2, 9.6], "bonds_at_the_saddle": "Ta–Cl 3.44 Å", "log10_prefactor": 12.1}, {"step": "Ta(CH3)2Cl2* → Ta(CH3)Cl2* + CH3*", "times": "2", "rev-vdW-DF2": [0.15, 0.58, 7.2, 8.3, 9.0], "r²SCAN+rVV10": [0.24, 0.66, 6.2, 7.5, 8.3], "optB88-vdW": [0.1, 0.53, 7.6, 8.6, 9.3], "RPBE": [-0.06, 0.5, 7.9, 8.9, 9.5], "bonds_at_the_saddle": "Ta–C 3.27 Å", "log10_prefactor": 13.3}, {"step": "Ta(CH3)Cl2* → TaCl2* + CH3*", "times": "2", "rev-vdW-DF2": [7.0, 8.2, 9.0], "r²SCAN+rVV10": [0.34, 0.68, 6.3, 7.6, 8.5], "optB88-vdW": [0.12, 0.59, 7.4, 8.5, 9.2], "RPBE": [-0.09, 0.47, 8.6, 9.5, 10.1], "bonds_at_the_saddle": "Ta–C 3.99 Å", "log10_prefactor": 13.6}, {"step": "TaCl2* → TaCl* + Cl*", "times": "2", "rev-vdW-DF2": [0.41, 0.68, 5.2, 6.4, 7.3], "r²SCAN+rVV10": [0.37, 0.75, 4.4, 5.8, 6.8], "optB88-vdW": [0.38, 0.64, 5.5, 6.7, 7.5], "RPBE": [0.24, 0.65, 5.5, 6.7, 7.5], "bonds_at_the_saddle": "Ta–Cl 3.67 Å", "log10_prefactor": 12.4}, {"step": "TaCl* → Ta* + Cl*", "times": "2", "rev-vdW-DF2": [0.77, 0.92, 2.5, 4.3, 5.5], "r²SCAN+rVV10": [1.04, 1.19, -0.3, 1.9, 3.5], "optB88-vdW": [0.77, 0.91, 2.7, 4.4, 5.6], "RPBE": [0.9, 1.05, 1.2, 3.1, 4.5], "bonds_at_the_saddle": "Ta–Cl 4.01 Å", "log10_prefactor": 12.4}, {"step": "Ta* → Ta(s)", "times": "2", "reaction_energy_eV": {"rev-vdW-DF2": -2.2, "r²SCAN+rVV10": -2.41, "optB88-vdW": -2.14, "RPBE": -2.03}}, {"step": "Ta2Al(s) → 2 Ta(s) + Al*", "times": "3", "reaction_energy_eV": {"rev-vdW-DF2": 0.96, "r²SCAN+rVV10": 1.23, "optB88-vdW": 0.92, "RPBE": 1.01}}, {"step": "Al* + Cl* → AlCl*", "times": "3", "rev-vdW-DF2": [0.28, 0.43, 8.1, 8.9, 9.4], "r²SCAN+rVV10": [0.22, 0.46, 7.7, 8.6, 9.2], "optB88-vdW": [0.26, 0.42, 8.1, 8.9, 9.5], "RPBE": [0.26, 0.37, 8.6, 9.3, 9.8], "bonds_at_the_saddle": "Al–Cl 2.26 Å", "log10_prefactor": 12.6}, {"step": "AlCl* + Cl* → AlCl2*", "times": "3", "rev-vdW-DF2": [-0.51, 0.0, 12.8, 12.7, 12.7], "r²SCAN+rVV10": [-0.61, 0.0, 13.0, 13.0, 13.0], "optB88-vdW": [-0.49, 0.0, 12.6, 12.6, 12.6], "RPBE": [-0.45, 0.02, 12.3, 12.4, 12.4], "bonds_at_the_saddle": "Al–Cl 3.12 Å", "log10_prefactor": 12.7}, {"step": "AlCl2* + CH3* → Al(CH3)Cl2*", "times": "3", "rev-vdW-DF2": [-0.65, 9.7, 10.1, 10.3], "r²SCAN+rVV10": [-0.75, 0.1, 10.7, 10.9, 11.0], "optB88-vdW": [-0.65, 0.23, 9.3, 9.7, 10.0], "RPBE": [-0.54, 0.32, 8.4, 9.0, 9.4], "bonds_at_the_saddle": "Al–C 3.55 Å", "log10_prefactor": 11.7}, {"step": "Al(CH3)Cl2* → Al(CH3)Cl* + Cl*", "times": "3", "rev-vdW-DF2": [0.47, 0.51, 7.6, 8.6, 9.2], "r²SCAN+rVV10": [0.54, 0.59, 6.8, 7.9, 8.6], "optB88-vdW": [0.49, 0.5, 7.7, 8.6, 9.3], "RPBE": [0.38, 0.4, 8.7, 9.5, 10.0], "bonds_at_the_saddle": "Al–Cl 5.41 Å", "log10_prefactor": 13.0}, {"step": "Al(CH3)Cl* + CH3* → Al(CH3)2Cl*", "times": "3", "rev-vdW-DF2": [-0.25, 0.18, 9.9, 10.2, 10.5], "r²SCAN+rVV10": [-0.37, 0.1, 10.8, 11.0, 11.1], "optB88-vdW": [-0.23, 0.22, 9.5, 9.9, 10.2], "RPBE": [-0.09, 0.3, 8.7, 9.2, 9.6], "bonds_at_the_saddle": "Al–C 3.65 Å", "log10_prefactor": 11.8}, {"step": "Al(CH3)2Cl* → Al(CH3)2Cl(g)", "times": "3", "rev-vdW-DF2": [1.51, 1.51, 2.6, 5.2, 7.1], "r²SCAN+rVV10": [1.69, 1.69, 0.7, 3.7, 5.7], "optB88-vdW": [1.48, 1.48, 3.0, 5.6, 7.3], "RPBE": [12.1, 13.1, 13.1], "log10_prefactor": 18.6}]}, {"dose": "Al(CH3)2Cl", "sum": "8 Ta(s) + 3 [Al(CH3)2Cl]2(g) + 3 Al(CH3)2Cl(g) + Cl* → 4 Ta2Al(s) + 5 Al(CH3)Cl2(g) + 13 CH3(g)", "steps": [{"step": "[Al(CH3)2Cl]2(g) → 2 Al(CH3)2Cl*", "times": "3", "rev-vdW-DF2": [-1.74, 0.0, 4.4, 2.6, 1.0], "r²SCAN+rVV10": [-1.95, 0.0, 4.7, 3.8, 2.2], "optB88-vdW": [-1.63, 0.0, 4.5, 3.0, 1.4], "RPBE": [-0.31, 0.0, -1.3, -3.3, -4.6]}, {"step": "Al(CH3)2Cl(g) → Al(CH3)2Cl*", "times": "3", "rev-vdW-DF2": [-1.51, 0.0, 4.7, 4.9, 4.8], "r²SCAN+rVV10": [-1.69, 0.0, 4.0, 4.8, 4.8], "optB88-vdW": [-1.48, 0.0, 4.5, 4.9, 4.8], "RPBE": [0.0, 4.9, 4.9, 4.3]}, {"step": "Al(CH3)2Cl* → Al(CH3)Cl* + CH3*", "times": "9", "rev-vdW-DF2": [0.25, 0.43, 8.8, 9.6, 10.1], "r²SCAN+rVV10": [0.37, 0.47, 8.4, 9.3, 9.9], "optB88-vdW": [0.23, 0.45, 8.6, 9.4, 10.0], "RPBE": [0.09, 0.39, 9.2, 9.9, 10.4], "bonds_at_the_saddle": "Al–C 3.65 Å", "log10_prefactor": 13.4}, {"step": "CH3* → CH3(g)", "times": "13", "rev-vdW-DF2": [2.13, 2.13, -6.2, -2.5, 0.1], "r²SCAN+rVV10": [1.94, 1.94, -4.2, -0.8, 1.5], "optB88-vdW": [2.14, 2.14, -6.3, -2.6, 0.0], "RPBE": [1.8, 1.8, -2.7, 0.4, 2.6], "log10_prefactor": 16.2}, {"step": "Al(CH3)Cl* + Cl* → Al(CH3)Cl2*", "times": "9", "rev-vdW-DF2": [-0.47, 0.04, 12.1, 12.1, 12.2], "r²SCAN+rVV10": [-0.54, 0.05, 11.9, 12.0, 12.1], "optB88-vdW": [-0.49, 0.01, 12.3, 12.3, 12.4], "RPBE": [-0.38, 0.02, 12.2, 12.3, 12.3], "bonds_at_the_saddle": "Al–Cl 5.41 Å", "log10_prefactor": 12.5}, {"step": "Al(CH3)Cl2* → AlCl2* + CH3*", "times": "4", "rev-vdW-DF2": [0.65, 3.8, 5.3, 6.4], "r²SCAN+rVV10": [0.75, 0.85, 3.7, 5.2, 6.3], "optB88-vdW": [0.65, 0.89, 3.3, 4.9, 6.1], "RPBE": [0.54, 0.85, 3.6, 5.2, 6.3], "bonds_at_the_saddle": "Al–C 3.55 Å", "log10_prefactor": 12.7}, {"step": "Al(CH3)Cl2* → Al(CH3)Cl2(g)", "times": "5", "rev-vdW-DF2": [2.01, 2.01, -3.6, 0.0, 2.5], "r²SCAN+rVV10": [2.15, 2.15, -5.0, -1.2, 1.5], "optB88-vdW": [2.0, 2.0, -3.4, 0.1, 2.6], "RPBE": [1.15, 1.15, 5.5, 7.5, 8.9], "log10_prefactor": 17.7}, {"step": "AlCl2* → AlCl* + Cl*", "times": "4", "rev-vdW-DF2": [0.51, 0.51, 7.3, 8.2, 8.9], "r²SCAN+rVV10": [0.61, 0.61, 6.5, 7.7, 8.4], "optB88-vdW": [0.49, 0.49, 7.4, 8.3, 8.9], "RPBE": [0.45, 0.48, 7.5, 8.4, 9.0], "bonds_at_the_saddle": "Al–Cl 3.12 Å", "log10_prefactor": 12.7}, {"step": "AlCl* → Al* + Cl*", "times": "4", "rev-vdW-DF2": [-0.28, 0.15, 11.1, 11.4, 11.6], "r²SCAN+rVV10": [-0.22, 0.24, 10.2, 10.6, 10.9], "optB88-vdW": [-0.26, 0.16, 11.0, 11.3, 11.5], "RPBE": [-0.26, 0.11, 11.5, 11.7, 11.9], "bonds_at_the_saddle": "Al–Cl 2.26 Å", "log10_prefactor": 12.7}, {"step": "2 Ta(s) + Al* → Ta2Al(s)", "times": "4", "reaction_energy_eV": {"rev-vdW-DF2": -0.96, "r²SCAN+rVV10": -1.23, "optB88-vdW": -0.92, "RPBE": -1.01}}]}]}, "competing_reactions": {"fastest_steps_of_each_reactant_and_ligand": {"Ta(CH3)3Cl2*": [{"step": "Ta(CH3)3Cl2* → Ta(CH3)3Cl2(g)", "rev-vdW-DF2": [11.2, 12.1, 12.7], "r²SCAN+rVV10": [0.56, 0.56, 11.2, 12.1, 12.7], "optB88-vdW": [0.66, 0.66, 10.2, 11.2, 12.0], "RPBE": [0.0, 13.0, 13.1, 13.1], "log10_prefactor": 17.1}, {"step": "Ta(CH3)3Cl2* + Al* → Ta(CH3)3Cl* + AlCl*", "note": "Its top isn't a converged saddle, but is held where a learned potential's was.", "rev-vdW-DF2": [-1.54, 0.12, 9.7, 9.9, 10.1], "r²SCAN+rVV10": [-1.62, 0.18, 9.0, 9.3, 9.6], "optB88-vdW": [-1.38, 0.09, 9.9, 10.1, 10.2], "RPBE": [-0.78, 0.44, 6.3, 7.1, 7.7], "log10_prefactor": 10.9}, {"step": "Ta(CH3)3Cl2* → Ta(CH3)3Cl* + Cl*", "values": "as above"}], "Al(CH3)2Cl*": [{"step": "Al(CH3)2Cl* → Al(CH3)Cl* + CH3*", "values": "as above"}, {"step": "Al(CH3)2Cl* → Al(CH3)2* + Cl*", "rev-vdW-DF2": [0.43, 7.0, 8.0, 8.8], "r²SCAN+rVV10": [0.54, 6.5, 7.6, 8.4], "optB88-vdW": [0.41, 0.59, 6.8, 7.9, 8.7], "RPBE": [0.31, 0.52, 7.6, 8.5, 9.2], "bonds_at_the_saddle": "Al–Cl 3.89 Å", "log10_prefactor": 13.1}, {"step": "Al(CH3)2Cl* → Al(CH3)2Cl(g)", "values": "as above"}], "H2*": [{"step": "H2* → H2(g)", "rev-vdW-DF2": [0.06, 0.06, 11.6, 11.5, 11.5], "r²SCAN+rVV10": [0.05, 0.05, 11.6, 11.5, 11.5], "optB88-vdW": [0.07, 0.07, 11.5, 11.4, 11.4], "RPBE": [-0.01, 0.0, 12.3, 12.1, 12.0], "log10_prefactor": 12.0}, {"step": "H2* → 2 H*", "rev-vdW-DF2": [0.18, 1.0, 0.3, 1.9, 3.0], "r²SCAN+rVV10": [0.15, 1.01, 0.1, 1.8, 3.0], "optB88-vdW": [0.17, 1.03, -0.1, 1.6, 2.8], "RPBE": [0.28, 1.08, -0.6, 1.2, 2.5], "bonds_at_the_saddle": "H–H 1.22 Å", "log10_prefactor": 10.7}, {"step": "H2* + Cl* → HCl* + H*", "rev-vdW-DF2": [1.46, 1.46, -4.3, -1.8, 0.0], "r²SCAN+rVV10": [1.48, 1.48, -4.7, -2.1, -0.3], "optB88-vdW": [1.51, 1.51, -4.9, -2.3, -0.4], "RPBE": [1.42, 1.46, -4.6, -2.0, -0.2], "bonds_at_the_saddle": "H–H 1.50 Å, H–Cl 1.35 Å", "log10_prefactor": 11.0}], "CH3*": [{"step": "CH3* → CH2* + H*", "rev-vdW-DF2": [0.58, 1.52, -2.6, 0.0, 1.8], "r²SCAN+rVV10": [1.48, -2.1, 0.3, 2.1], "optB88-vdW": [0.56, 1.65, -4.0, -1.2, 0.8], "RPBE": [0.72, 1.81, -5.6, -2.6, -0.4], "bonds_at_the_saddle": "C–H 1.67 Å", "log10_prefactor": 13.3}, {"step": "CH3* → CH3(g)", "values": "as above"}]}, "the_precursor_alone": {"gases_given_off_less_taken_up_per_nm2": {"H2(g)": 13, "C2H4(g)": 13, "Ta(CH3)3Cl2(g)": -11, "AlCl3(g)": 5.7, "CH3(g)": 2.6, "CH4(g)": 1.9, "HCl(g)": 1.8}, "left_on_each_nm2": {"Cl*": 1.6, "AlCl3*": 0.083}, "one_of_its_routes": "7/15 Al3Ta(s) + Ta(CH3)3Cl2(g) → 11/15 Ta2Al(s) + 2/3 AlCl3(g) + 3 CH3(g)", "steps": [{"step": "Ta(CH3)3Cl2(g) → Ta(CH3)3Cl2*", "values": "as above"}, {"step": "Ta(CH3)3Cl2* → Ta(CH3)3Cl* + Cl*", "values": "as above"}, {"step": "Ta(CH3)3Cl* → Ta(CH3)2Cl* + CH3*", "values": "as above"}, {"step": "Ta(CH3)2Cl* → Ta(CH3)Cl* + CH3*", "rev-vdW-DF2": [0.11, 7.6, 8.7, 9.4], "r²SCAN+rVV10": [0.26, 0.63, 7.0, 8.2, 9.0], "optB88-vdW": [0.03, 0.52, 8.1, 9.1, 9.8], "RPBE": [-0.2, 0.39, 9.5, 10.2, 10.8], "bonds_at_the_saddle": "Ta–C 3.98 Å", "log10_prefactor": 13.7}, {"step": "CH3* → CH3(g)", "times": "3", "values": "as above"}, {"step": "Ta(CH3)Cl* + Cl* → Ta(CH3)Cl2*", "rev-vdW-DF2": [-0.23, 0.28, 9.2, 9.7, 10.1], "r²SCAN+rVV10": [-0.33, 0.25, 9.5, 10.0, 10.3], "optB88-vdW": [-0.18, 0.3, 9.0, 9.6, 10.0], "RPBE": [0.02, 0.41, 7.8, 8.6, 9.1], "bonds_at_the_saddle": "Ta–Cl 4.10 Å", "log10_prefactor": 12.2}, {"step": "Ta(CH3)Cl2* → TaCl2* + CH3*", "values": "as above"}, {"step": "TaCl2* → TaCl* + Cl*", "values": "as above"}, {"step": "TaCl* → Ta* + Cl*", "values": "as above"}, {"step": "Ta* → Ta(s)", "values": "as above"}, {"step": "2/5 Al3Ta(s) → 1/5 Ta2Al(s) + Al*", "times": "7/6", "reaction_energy_eV": {"rev-vdW-DF2": 0.61, "r²SCAN+rVV10": 0.75, "optB88-vdW": 0.59, "RPBE": 0.6}}, {"step": "2 Ta(s) + Al* → Ta2Al(s)", "times": "1/2", "values": "as above"}, {"step": "Al* + Cl* → AlCl*", "times": "2/3", "values": "as above"}, {"step": "AlCl* + Cl* → AlCl2*", "times": "2/3", "values": "as above"}, {"step": "AlCl2* + Cl* → AlCl3*", "times": "2/3", "rev-vdW-DF2": [-0.48, 0.06, 11.8, 11.9, 12.0], "r²SCAN+rVV10": [-0.56, 0.07, 11.7, 11.8, 11.9], "optB88-vdW": [-0.5, 0.04, 12.0, 12.1, 12.2], "RPBE": [-0.39, 0.05, 11.9, 12.0, 12.1], "bonds_at_the_saddle": "Al–Cl 5.23 Å", "log10_prefactor": 12.4}, {"step": "AlCl3* → AlCl3(g)", "times": "2/3", "rev-vdW-DF2": [2.32, 2.32, -7.3, -3.2, -0.4], "r²SCAN+rVV10": [2.44, 2.44, -8.6, -4.3, -1.3], "optB88-vdW": [2.3, 2.3, -7.2, -3.1, -0.3], "RPBE": [1.45, 1.45, 1.9, 4.4, 6.1], "log10_prefactor": 17.1}]}, "by_thermodynamics": {"Ta(CH3)3Cl2": {"reaction": "10/13 Al3Ta(s) + Ta(CH3)3Cl2(g) → 0.4103 Al4C3(s) + 2/3 AlCl3(s) + 23/13 TaC(s) + 9/2 H2(g)", "electronic energy, and free energy at 200, 300 and 400 °C with each gas at 1 bar, in eV": {"rev-vdW-DF2": [-2.66, -4.83, -5.11, -5.41], "r²SCAN+rVV10": [-2.38, -4.56, -4.84, -5.14], "optB88-vdW": [-2.87, -5.04, -5.33, -5.62], "RPBE": [-0.5, -2.67, -2.96, -3.25]}}, "Al(CH3)2Cl": {"reaction": "6/13 Al3Ta(s) + Al(CH3)2Cl(g) → 0.5128 Al4C3(s) + 1/3 AlCl3(s) + 6/13 TaC(s) + 3 H2(g)", "electronic energy, and free energy at 200, 300 and 400 °C with each gas at 1 bar, in eV": {"rev-vdW-DF2": [-0.26, -1.36, -1.48, -1.61], "r²SCAN+rVV10": [-0.22, -1.31, -1.43, -1.56], "optB88-vdW": [-0.47, -1.57, -1.69, -1.81], "RPBE": [1.08, -0.02, -0.14, -0.27]}}, "H2": "none"}, "decomposition_in_the_gas": {"method": "Single points in Gaussian bases in our DFT code, on PBE0-D3(BJ) structures, for the single steps that a search with the learned potential OrbMol-v2 found likeliest. Saddles have transition-state theory's rates, and bonds that break without one a ceiling, from rejoining at every collision. Surfaces, chains and routes of several steps aren't counted, and can be far faster. Against 5 measured rates of silanes' and aluminium alkyls' eliminations at high pressure, the rates were off by a mean factor of 18.1 in ωB97M-V, 19.8 in PBE0-D3(BJ) and 86.0 in r²SCAN-D4. So ωB97M-V missed our pass mark (tenfold, with differences under 50% off and 85% right in sign). No transition metal's rate was checked, nor the slowing at low pressure. These rates aren't in the simulation.", "Ta(CH3)3Cl2": {"fastest_at_400_°C": "Ta(CH3)3Cl2 → Ta(CH2)(CH3)Cl2 + CH4", "doubts": ["The total lacks Ta(CH3)3Cl2 → Ta(CH3)Cl2 + C2H6, which has no rate but may be faster."], "log10 of the calculated channels' forward rate per second at 200, 300 and 400 °C": {"ωB97M-V": [-5.2, -1.8, 0.7], "PBE0-D3(BJ)": [-3.7, -0.6, 1.6], "r²SCAN-D4": [-3.6, -0.5, 1.7], "ωB97M(2)": [-4.0, -0.9, 1.4], "CCSD(T)": [-3.5, -0.4, 1.7]}}, "Al(CH3)2Cl": {"fastest_at_400_°C": "Al(CH3)2Cl → Al(CH3)Cl + CH3", "doubts": ["Some of these results are doubtful; see the notes after them."], "log10 of a ceiling on the calculated channels' forward rate per second at 200, 300 and 400 °C": {"ωB97M-V": [-21.8, -14.8, -9.9], "PBE0-D3(BJ)": [-19.4, -12.7, -8.2], "r²SCAN-D4": [-18.0, -11.5, -7.2], "ωB97M(2)": [-21.3, -14.4, -9.6], "CCSD(T)": [-20.6, -13.8, -9.1]}, "notes_on_the_results": {"doubts": ["The splitting of Al2(CH3)4Cl2 isn't counted as decomposition. The total lacks their reactions with each other, and the oligomers' own channels."]}}, "H2": {"fastest_at_400_°C": "H2 → 2 H", "log10 of a ceiling on the calculated channels' forward rate per second at 200, 300 and 400 °C": {"ωB97M-V": [-39.8, -31.6, -25.8], "PBE0-D3(BJ)": [-38.0, -30.1, -24.5], "r²SCAN-D4": [-39.4, -31.3, -25.6], "ωB97M(2)": [-39.8, -31.6, -25.8], "CCSD(T)": [-40.2, -31.9, -26.1]}}}}, "simulated_growth": {"about": "Simulated every 25 °C. Growth is the metal's atoms a nm² in the last cycle, and counts from 0.15. That deposit may then still be changing, by tenfold or more. What one reactant deposits otherwise is named at about that share, and etching is a net loss of the metal. Such rates assume an endless supply of gas. Self-limited growth needn't be saturated, since the cycle may clear the residues that stop a reactant by itself. A window is where growth is self-limited, the metal's share of the deposit is within 9 at.% of the film's, the precursor doesn't go on depositing with its residues, and no foreign solid is named. One is named only if it's favoured at the end of every dose (in unlimited growth, of the precursor's), among the elements and the incomplete set of compounds, nearly all binary, that were calculated. The face also has to hold over one atom a nm² of each of its foreign elements, even if only in whole ligands, so a solid may be favoured within a window too. Of several, the one that gains most for each of its atoms is named, though another may be more stable. Where the cycles swing, and no solid passes that test in all of them, one that passes it in over half of them is named. All four functionals put every checked deposition from a halide, a carbonyl or RuO4 too far uphill, by about half of its enthalpy's mean size, so a lack of growth, or etching, may be false even where they agree.", "doubt": "Any metal from the precursor by itself grows at this compound face's rates, though it would soon cover the face, so such growth may be false. The precursor's carbon has no sink in the model's main runs, so any that stays shuts the face, and limits the growth by assumption. A lack of deposition by the precursor alone, or a window's upper end, is therefore no sign that it's stable. No calculated solid limits how fast AlHCl2 can leave, so that volatility is assumed.", "rev-vdW-DF2": {"Ta in a cycle": [0, 0, 0, 4.3, 5.1], "Al in a cycle": [-0.0088, 0, 0, 0, 2.1, 2.4], "Ta from the precursor alone, with no sink for its carbon": [0, 0, 0.019, 0.0088, 0.028, 0.98], "the same if its residues can form solids": [0, 0, 0.019, 0.0088, 0.028, 0.17, 1.2], "Ta from the precursor alone, if its residues can form solids, and its carbon graphite, with no barrier": [0, 0, 0.03, 0.0088, 0.029, 0.24, 1.5], "still_changing_in_the_last_cycle": "175 °C", "where_the_film_loses_almost_only_Al,_which_can't_last": "75 °C", "earlier_cycles_that_did_grow_where_the_last_doesn't,_if_ten_or_more": {"150 °C": 16}, "C left in broken ligands by its first dose": [0.018, 0, 0, 0.009], "at_250_°C_where_the_cycles_give_no_growth": {"most_limiting_step": "CH3* → CH3(g), in the dose and purge of Al(CH3)2Cl. Its barrier on the bare face is 2.13 eV. Made ten times faster both ways, it raises the growth a few cycles later from 0.048 to 0.68, the most of 34 tried that pile up no residue."}}, "r²SCAN+rVV10": {"°C": [100, 150, 200, 350], "Ta in a cycle": [0, 0, 0.01, 5.7, 11], "Al in a cycle": [0, 0.014, 0.035, 17, 35], "Ta from the precursor alone, with no sink for its carbon": [0, 0, 0.007, 0.011, 0.0085, 0.026], "Ta from the precursor alone, if its residues can form solids, and its carbon graphite, with no barrier": [0, 0, 0.014, 0.0086, 0.029], "atoms from Al(CH3)2Cl alone, in one dose after a long exposure of the clean face": [0, 0, 0, 0, 0, 1.2], "still_changing_in_the_last_cycle": "150 to 175 and 225 °C", "where_the_layer_swings_from_cycle_to_cycle_so_that_the_last_ones'_mean_is_given": "75 to 125 and 200 °C", "C left in broken ligands by its first dose": [0.012, 0, 0, 0], "at_225_°C_where_the_cycles_give_no_growth": {"left_on_each_nm2": {"AlCl3*": 1.4, "Al(CH3)Cl2*": 0.5}, "most_limiting_step": "Al(CH3)Cl2* → Al(CH3)Cl2(g), in the dose and purge of Al(CH3)2Cl. Its barrier on the bare face is 2.15 eV. Made ten times faster both ways, it raises the growth a few cycles later from 0.071 to 0.53, the most of 22 tried that pile up no residue. "}}, "optB88-vdW": {"°C": [100, 150, 200, 250, 350], "Ta in a cycle": [0.017, 0.018, 0, 0.021, 2.8, 5.4], "Al in a cycle": [-0.03, -0.034, 0, 0, 0, 0.024, 2.3], "Ta from the precursor alone, with no sink for its carbon": [0, 0, 0.021, 0.021, 0.053, 0.17], "Ta from the precursor alone, if its residues can form solids, and its carbon graphite, with no barrier": [0, 0, 0.02, 0.021, 0.053, 0.18, 0.58], "where_the_film_loses_almost_only_Al,_which_can't_last": "50 °C", "earlier_cycles_that_did_grow_where_the_last_doesn't,_if_ten_or_more": {"175 °C": 13}, "where_the_layer_swings_from_cycle_to_cycle_so_that_the_last_ones'_mean_is_given": "125 to 150 °C", "C left in broken ligands by its first dose": [0.011, 0.01, 0.0088], "at_275_°C_where_the_cycles_give_no_growth": {"left_on_each_nm2": {"TaCl4*": 1.4, "AlCl3*": 0.86, "TaCl3*": 0.089}, "most_limiting_step": "CH3* → CH3(g), in the dose and purge of Al(CH3)2Cl. Its barrier on the bare face is 2.14 eV. Made ten times faster both ways, it raises the growth a few cycles later from 0.15 to 1.4, the most of 32 tried that pile up no residue."}}, "RPBE": {"°C": [100, 150, 200, 250, 350], "Ta in a cycle": [0, 0, 0, 0, 0, 0, 0], "Al in a cycle": [0, 0, 0, 0, 0.67, 9.7, 85], "Ta from the precursor alone, with no sink for its carbon": [0, 0, 0, 0, 0, 0, 0], "Ta from the precursor alone, if its residues can form solids, and its carbon graphite, with no barrier": [0, 0, 0, 0, 0, 0, 0], "atoms from Al(CH3)2Cl alone, in one dose after a long exposure of the clean face": [0, 0, 0, 0.019, 0.67, 9.7, 85], "C left in broken ligands by its first dose": [0, 0, 0, 0, 0, 0, 0], "at_300_°C_where_the_cycles_give_no_growth": {"left_on_each_nm2": {"Al*": 15}, "most_limiting_step": "Ta(CH3)3Cl2* → Ta(CH3)3Cl* + Cl*, in the dose and purge of Ta(CH3)3Cl2. Its barrier on the bare face is 0.60 eV. Made ten times faster both ways, it raises the growth a few cycles later from 1e-07 to 1e-06, the most of 51 tried that pile up no residue."}}, "rev-vdW-DF2, if every adsorbate crowds every other": {"50 to 75 °C": "no growth of Al3Ta", "100 to 200 °C": "no growth of Al3Ta, with solid TaC favoured", "225 °C": "self-limited growth, off the film's composition, with solid TaC favoured", "250 to 350 °C": "self-limited growth, off the film's composition", "375 to 400 °C": "self-limited growth, off the film's composition; a dose converts or removes nearly all of the main solid within reach, so the amounts may depend on that assumed depth", "425 to 475 °C": "unlimited growth, off the film's composition; a dose converts or removes nearly all of the main solid within reach, so the amounts may depend on that assumed depth; the precursor by itself deposits more if its residues can form TaC", "500 to 600 °C": "unlimited growth, off the film's composition; a dose converts or removes nearly all of the main solid within reach, so the amounts may depend on that assumed depth", "625 °C": "unlimited growth, off the film's composition; a dose converts or removes nearly all of the main solid within reach, so the amounts may depend on that assumed depth; the precursor by itself deposits more if its residues can form TaC", "650 °C": "unlimited growth, off the film's composition; the precursor by itself deposits more if its residues can form TaC"}, "rev-vdW-DF2, if a metal atom can join or leave the film with one halogen, as at a kink": {"50 to 175 °C": "no growth of Al3Ta, with solid TaC favoured", "200 to 225 °C": "no growth of Al3Ta", "250 to 300 °C": "self-limited growth, off the film's composition", "325 to 400 °C": "self-limited growth, off the film's composition; a dose converts or removes nearly all of the main solid within reach, so the amounts may depend on that assumed depth", "425 °C": "unlimited growth, off the film's composition; a dose converts or removes nearly all of the main solid within reach, so the amounts may depend on that assumed depth; the precursor by itself deposits more if its residues can form TaC", "450 to 600 °C": "unlimited growth, off the film's composition; a dose converts or removes nearly all of the main solid within reach, so the amounts may depend on that assumed depth", "625 °C": "unlimited growth, off the film's composition; a dose converts or removes nearly all of the main solid within reach, so the amounts may depend on that assumed depth; the precursor by itself deposits more if its residues can form TaC", "650 °C": "unlimited growth, off the film's composition; the precursor by itself deposits more if its residues can form TaC"}}, "one_simulated_cycle": {"about": "Only the largest amounts are given.", "doses": [{"dose": "Ta(CH3)3Cl2", "gases_given_off_less_taken_up": {"Ta(CH3)3Cl2(g)": -4.3, "Al(CH3)2Cl(g)": 3.7, "C2H4(g)": 1.5, "H2(g)": 1.5, "Al(CH3)Cl2(g)": 1.4, "HCl(g)": 0.42, "CH3(g)": 0.41}, "left_after_its_purge": {"Cl*": 3.5, "TaCl4*": 0.3}, "change_in_solids": {"Ta(s)": 14, "Ta2Al(s)": -4.8}}, {"dose": "Al(CH3)2Cl", "gases_given_off_less_taken_up": {"Al(CH3)2Cl(g)": -350000, "Al(CH3)Cl2(g)": 180000, "Al(CH3)3(g)": 180000, "[Al(CH3)2Cl]2(g)": -510, "AlH(CH3)2(g)": 270, "C2H4(g)": 110, "CH3(g)": 28}, "left_after_its_purge": {"Cl*": 2.1, "AlCl3*": 0.82}, "change_in_solids": {"Ta(s)": -14, "Ta2Al(s)": 7.0}}, {"dose": "H2", "gases_given_off_less_taken_up": {"AlCl3(g)": 0.46, "HCl(g)": 0.067, "H2(g)": -0.05, "AlCl(g)": 0.011, "C2H2(g)": 0.011}, "left_after_its_purge": {"Cl*": 1.9, "AlCl3*": 0.41}, "change_in_solids": {"Ta(s)": 0.13, "Ta2Al(s)": -0.063}}]}, "simulated_window_up_to_400_°C": {"rev-vdW-DF2": "none", "optB88-vdW": "none", "RPBE": "none", "rev-vdW-DF2, if every adsorbate crowds every other": "none", "rev-vdW-DF2, if a metal atom can join or leave the film with one halogen, as at a kink": "none", "self-limited growth, without the window's other conditions": {"rev-vdW-DF2": "275 to 400 °C", "optB88-vdW": "300 to 400 °C", "RPBE": "none"}}}